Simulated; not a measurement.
{"formula": "Ba(SCN)2", "space_group": "C2/c", "property": "Seebeck coefficient against doping and temperature", "of": {"carriers": "holes"}, "method": {"name": "Boltzmann equation at a constant relaxation time, on r²SCAN's bands with spin–orbit coupling", "program": "The DFT code and BoltzTraP2 26.3.1", "known_error": "In our only tests with gaps over 1 eV in r²SCAN, on three oxides and TiCoSb, whose gaps reach 2.2 eV, it fell short of all 14 measured coefficients, typically by a third. Our checks add no k-points between the lines that a note describes, so a value can occasionally be off by several times what they show, above all where many bands cross near an edge, as in a supercell."}, "notes": ["Each mass is that of one parabolic band with as many holes and the same conductivity or Seebeck coefficient.", "The values without an axis are for grains of all orientations side by side. In so low a symmetry the axes are the conductivity's principal ones, which are found anew at each doping and temperature.", "While one sign of carrier conducts, the coefficient depends on how the relaxation time changes with energy, and not on its length. The second set of values has scattering in proportion to the density of states, which in doped crystals missed measurements by more, nearly always falling short, and sometimes had the wrong sign.", "Doping only moves the Fermi level in the static crystal's bands, which is crude at 10²¹ per cm³. Phonon drag and polarons are left out, and whether the crystal can be so doped or so heated isn't calculated.", "The remaining notes are on the crystal's structure and ground state.", "The gap in r²SCAN is typically 20 to 30% too narrow, by our tests."], "caution": "Some of these results are doubtful; see the notes after them.", "structure": {"cell": {"a": 10.443, "b": 6.86, "c": 8.541, "beta": 89.56}, "sites": [["Ba", "4e", 0, 0.1036, 0.25], ["C", "8f", 0.1204, 0.356, 0.6073], ["N", "8f", 0.0626, 0.2223, 0.5578], ["S", "8f", 0.2011, 0.4617, 0.1777]], "relaxed_in": "r²SCAN", "starting_structure": "a calculated one from the Materials Project"}, "values": {"net_doping_per_cm3": [1e+18, 1e+19, 1e+20, 1e+21], "seebeck_coefficient_microvolt_per_K": {"300 K": [749, 551, 353, 163], "600 K": [820, 622, 424, 228], "900 K": [865, 667, 469, 272]}, "seebeck_coefficient_with_scattering_by_density_of_states_microvolt_per_K": {"300 K": [701, 503, 307, 129], "600 K": [795, 597, 399, 207], "900 K": [858, 660, 462, 269]}, "seebeck_coefficient_by_axis_microvolt_per_K": {"best conducting": {"300 K": [740, 542, 344, 153], "600 K": [801, 602, 404, 206], "900 K": [834, 636, 438, 239]}, "second": {"300 K": [756, 558, 361, 172], "600 K": [846, 648, 450, 256], "900 K": [900, 702, 503, 308]}, "third": {"300 K": [784, 585, 387, 188], "600 K": [840, 642, 444, 246], "900 K": [881, 682, 484, 287]}}, "conductivity_over_relaxation_time_1e18_per_ohm_m_s": {"300 K": [0.0041, 0.041, 0.4, 3.5], "600 K": [0.0026, 0.026, 0.26, 2.4], "900 K": [0.0021, 0.021, 0.2, 2.0]}, "conductivity_over_relaxation_time_by_axis_1e18_per_ohm_m_s": {"best conducting": {"300 K": [0.0075, 0.075, 0.74, 6.1], "600 K": [0.0043, 0.043, 0.43, 3.9], "900 K": [0.003, 0.03, 0.3, 2.8]}, "second": {"300 K": [0.0035, 0.035, 0.35, 3.0], "600 K": [0.0025, 0.025, 0.25, 2.4], "900 K": [0.0023, 0.023, 0.23, 2.3]}, "third": {"300 K": [0.0013, 0.013, 0.13, 1.2], "600 K": [0.001, 0.01, 0.1, 0.96], "900 K": [0.00086, 0.0086, 0.085, 0.83]}}, "fermi_level_below_the_valence_band_top_eV": {"300 K": [-0.17, -0.11, -0.05, 0.02], "600 K": [-0.4, -0.28, -0.16, -0.03], "900 K": [-0.64, -0.46, -0.28, -0.1]}, "conductivity_mass_in_electron_masses": {"300 K": [6.9, 6.9, 7.0, 8.1], "600 K": [11, 11, 11, 12], "900 K": [14, 14, 14, 14]}, "seebeck_mass_in_electron_masses": {"300 K": [7.2, 7.2, 7.2, 6.9], "600 K": [6.3, 6.3, 6.3, 6.1], "900 K": [5.9, 5.9, 5.9, 5.9]}, "highest_power_factor_over_relaxation_time_1e10_W_per_m_K2_s": {"300 K": 9.3, "600 K": 13, "900 K": 14}, "doping_at_that_power_factor_per_cm3": {"300 K": 8e+20, "600 K": 1e+21, "900 K": 1e+21}, "seebeck_coefficient_at_that_power_factor_microvolt_per_K": {"300 K": 181, "600 K": 228, "900 K": 272}, "gap_of_these_bands_eV": 4.36}, "ground_state": {"method": "r²SCAN", "program": "dft", "energy_above_hull_meV_per_atom": 135, "magnetic_order": "none"}, "notes_on_the_results": {"notes": ["The holes are so heavy that they may hop rather than move in bands, which the calculation assumes.", "The bands have a gap of 4.36 eV, against a gap of 4.36 eV without spin–orbit coupling.", "Within 0.3 eV of their top, the valence bands have maxima at the zone-boundary point k = (1, 0, 0) (one valley), at a point near k = (0.31, 0.28, −0.04) (4 valleys, 0.12 eV lower), at a point near k = (0.99, 0.21, 0) (2 valleys, 0.18 eV lower), at Γ (one valley, 0.22 eV lower) and further off at other points. Here k is in the reciprocal axes of the conventional cell. Valleys with a barrier of under 15 meV between them count as one. Where two bands cross, the interpolation can make the crossing look like a valley.", "The sums count the calculated bands' states within 1.2 eV of the band edges, with BoltzTraP2's limit on the Fermi function's argument (fd._FD_XMAX) set to 60. For the second set, our script finds the mean squared velocity at each energy in bins of 0.005 meV, on up to eight randomly shifted k-meshes.", "BoltzTraP2 interpolated the bands from 636 k-points that symmetry leaves distinct, and misses further points near the edges by about 1 meV. The crystal's lattice planes lie up to 8.5 Å apart, so each k-point near a band edge was put on a line of 12 across the zone, at right angles to those planes. As a check, the sums were repeated with lines of half as many, and with a Fourier series that is smoother from one line to the next, each time with other random shifts. That changes the given tables of Seebeck coefficients and conductivities by 2% or less, with a coefficient's size taken as at least 86 μV/K and at most 500.", "The highest power factor is sought among the dopings of 10¹⁷ to 10²¹ per cm³ that give the coefficient the carriers' own sign, and leave the Fermi level within 0.5 eV of the gap. At 600 and 900 K it is still rising at one of those limits."]}, "run_times": {"this_property": ["r²SCAN+SOC single point with band energies, 3 runs (14 atoms, 36 k-points): from 11 s (bands at 24 k-points) to 56 s (bands at 210 k-points) on 16 vCPUs (AMD EPYC), summing to 81 s.", "r²SCAN+SOC single point with band energies, 2 runs (14 atoms, 36 k-points): 1.7 min (bands at 200 k-points) and 1.8 min (bands at 201 k-points) on 16 vCPUs (Intel Xeon).", "BoltzTraP2, band interpolation and Boltzmann transport, 3 runs (14 atoms, 16 bands): from 34 s (636 irreducible k-points) to 50 s (363 irreducible k-points) on 4 vCPUs (AMD EPYC), summing to 2.2 min.", "BoltzTraP2, band interpolation and search for valleys (14 atoms, 16 bands, 241 irreducible k-points): 2 s on 4 vCPUs (AMD EPYC).", "Together these used 87 vCPU-minutes."]}}